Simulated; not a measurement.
{"material": "amorphous SiO₂/largely crystalline HfO₂ with an oxide layer of 50% Ca and 50% Ta", "family": "dipole layers between amorphous silica and largely crystalline hafnia", "design": {"dopant": "Ta", "codopant": "Ca", "share": 50}, "added_cations_1e14_per_cm2": {"Ca": 3.63, "Ta": 3.63}, "method": "Learned potentials made this structure. NEP89 quenched the two films, and PET-MAD relaxed them, and then, with every mass set to 25 u, melted the middle of the stack at 5000 K, held it at 3200 K for 4.5 ps, cooled it to 1400 K in 9 ps and then to 100 K, and relaxed it. r²SCAN at 500 eV (PAW, Γ point, dipole correction) then relaxed it for up to 12 steps, towards 0.12 eV/Å. Atoms tagged 0 stayed where the potentials put them, and those tagged 2 moved as one body. The undoped stacks' and crystalline oxides' values were calculated beforehand in the DFT code, with the same PAW files. A threshold shift is the vacuum step of a blank, which is the same stack with a layer of HfO₂, less this stack's.", "check_against_measurements": "This method missed its check: for six elements, differences between mean shifts were 0.32 V off, where 0.25 was allowed and predicting no change gives 0.44. That supports a large change's direction, and not its size. The other quantities are unchecked. No measured shift was compared for Ca.", "limits": "There is no silicon channel, gate metal or fixed charge, and the layer was put at the interface by hand. The potentials have no explicit long-range electrostatics. PET-MAD's energies favour large dipoles more than r²SCAN's do, so it probably exaggerates differences between layers. The slab's free faces can set its gap. The melt's height is fixed by an assumed volume for each oxide, which the added thickness mostly repeats.", "note": "This is one small glass. Its step scatters from glass to glass by 0.6 to 1.2 V, depending on the layer, so only the mean of many is a prediction. A state's shares are as the DFT code divides it among the atoms, and another division would give other shares.", "zero_of_the_shifts": "The blank only adds HfO₂ to HfO₂, which should shift nothing, yet its vacuum step lies 0.26 ± 0.05 V from that of the stack with no layer, for an unknown cause. So the zero of these shifts is unsure by about that much, and those from the blank were mostly more negative than the measured ones.", "threshold_shift_of_all_cells_V": {"mean": -0.554, "standard_error": 0.076, "cells": 128, "mean_from_the_stack_with_no_layer": -0.289}, "r2SCAN": {"vacuum_step_hafnia_less_silica_eV": -2.194, "slab_gap_eV": 3.15, "highest_filled_state_shares": {"O": 0.93, "Si": 0.07, "Hf": 0.0, "Ca": 0.0, "Ta": 0.0}, "lowest_empty_state_shares": {"O": 0.39, "Si": 0.0, "Hf": 0.52, "Ca": 0.0, "Ta": 0.09}, "threshold_shift_V": 0.27, "largest_force_left_eV_per_angstrom": 0.065, "dopants": {"Ca": {"effective_coordination_number": 5.51, "oxygen_bond_angstrom": 2.363, "share_of_its_oxygens_on_Si": 0.32, "share_of_its_oxygens_on_Hf": 0.63}, "Ta": {"effective_coordination_number": 5.04, "oxygen_bond_angstrom": 1.938, "share_of_its_oxygens_on_Si": 0.11, "share_of_its_oxygens_on_Hf": 0.68}}, "Si_O_Si_bridges": 43, "oxygens_on_one_Si": 9, "O_O_bonds": 0}, "structure_from_the_learned_potentials": {"cell_angstrom": [10.5, 10.5, 29.0], "elements": "O O O O O Si O Si O O O O Si O Si O Si O Si O O O O Si O Si Si Si O Si O O O Si O Si Si O Si Si O O Si O O Si O Si O O O O O O O Si Si O O O O Si O O O O O O Si O O Si O O O O Hf O Hf Hf Hf Hf O O O O O O O Hf O O O O O O Hf O Hf Hf O O O O O O Hf O O O O Hf O Hf O O O Hf O Hf O O O O Hf O O O O O Hf Hf Hf O O Hf Hf O O Hf O Hf Hf Hf O O O Ca O O O Ta O O O Ca O O O Ta O Ta Ca Ta Ca O", "tags": "1110100010101001100111111110100100011111110100100011001110100000010000101121112222212122212111212212111121221121212122222211221222121111121121121111111111111111111111", "positions_angstrom": [[3.971, 2.011, 9.945], [2.638, 7.773, 9.878], [4.743, 8.604, 12.446], [7.817, 4.798, 7.945], [0.008, 4.136, 12.106], [1.522, 1.25, 6.194], [5.402, 3.393, 7.688], [4.64, 0.647, 6.325], [6.113, 0.326, 12.699], [2.52, 8.545, 5.374], [4.151, 4.503, 9.777], [1.077, 5.396, 6.675], [4.272, 0.574, 9.323], [9.558, 6.74, 7.906], [8.636, 4.002, 6.788], [9.639, 1.037, 9.454], [2.365, 6.867, 11.183], [3.071, 0.876, 6.08], [10.462, 2.067, 8.547], [5.819, 4.513, 15.563], [1.495, 5.62, 10.615], [7.903, 9.358, 7.692], [5.132, 10.244, 10.421], [9.036, 4.835, 11.808], [0.646, 10.359, 11.453], [7.777, 7.118, 13.214], [4.815, 10.14, 12.004], [1.106, 8.886, 6.091], [7.879, 3.915, 12.294], [4.436, 5.568, 5.693], [0.708, 10.421, 5.631], [0.668, 3.124, 9.645], [4.964, 9.688, 5.691], [10.241, 6.297, 6.486], [1.336, 2.779, 5.588], [7.672, 10.341, 12.93], [4.844, 7.04, 12.782], [8.57, 0.405, 11.732], [3.964, 3.313, 10.893], [9.736, 10.469, 10.681], [3.758, 6.286, 11.844], [9.191, 5.094, 10.169], [2.011, 4.146, 6.221], [9.308, 9.015, 10.061], [1.316, 8.785, 7.718], [4.153, 4.334, 8.172], [2.442, 3.407, 11.563], [5.995, 3.208, 6.164], [0.04, 7.7, 5.708], [4.352, 5.691, 7.314], [8.989, 6.347, 12.478], [3.844, 9.572, 17.786], [7.597, 3.036, 6.058], [9.241, 5.176, 5.819], [2.883, 10.269, 9.176], [1.088, 4.057, 10.892], [8.318, 8.518, 8.882], [9.753, 3.099, 7.53], [7.695, 7.098, 9.377], [5.626, 4.54, 5.299], [3.855, 8.33, 7.613], [4.02, 8.399, 5.983], [4.667, 7.1, 5.247], [5.421, 1.825, 5.559], [1.115, 1.322, 7.739], [7.832, 8.743, 13.058], [2.792, 3.655, 7.574], [5.012, 0.698, 7.909], [2.661, 8.774, 8.635], [3.067, 4.83, 5.179], [4.854, 3.21, 12.204], [8.626, 5.834, 8.874], [2.233, 0.402, 20.184], [0.221, 2.527, 15.818], [2.161, 2.029, 23.82], [5.666, 5.536, 20.181], [3.895, 1.418, 19.516], [5.697, 0.515, 20.112], [7.411, 8.427, 23.393], [2.159, 5.84, 22.298], [0.411, 8.428, 23.396], [0.411, 3.176, 23.395], [7.411, 6.954, 22.005], [9.066, 10.477, 20.031], [0.41, 9.678, 21.811], [0.88, 8.384, 18.87], [0.411, 1.705, 22.005], [5.662, 7.282, 23.819], [0.411, 4.428, 21.812], [3.878, 4.674, 19.637], [9.159, 9.721, 23.766], [3.759, 7.208, 17.092], [6.082, 6.775, 16.84], [1.037, 6.767, 16.845], [9.16, 2.029, 23.819], [9.153, 5.975, 20.136], [3.911, 8.426, 23.396], [7.41, 1.704, 22.005], [5.466, 3.058, 17.122], [5.66, 5.84, 22.297], [8.917, 6.547, 17.591], [0.325, 4.487, 18.166], [7.274, 9.353, 17.75], [5.608, 9.641, 15.916], [2.16, 7.28, 23.821], [1.993, 5.631, 19.989], [5.66, 0.591, 22.295], [9.16, 7.28, 23.82], [8.938, 3.302, 19.81], [5.82, 8.266, 19.39], [3.908, 4.426, 21.814], [7.428, 0.186, 16.182], [7.41, 9.677, 21.809], [3.869, 0.344, 15.97], [3.909, 9.676, 21.812], [7.019, 1.748, 17.239], [2.158, 9.722, 23.769], [2.16, 0.591, 22.296], [0.411, 6.954, 22.006], [9.161, 0.592, 22.294], [5.66, 2.031, 23.82], [5.66, 4.472, 23.771], [2.622, 3.018, 19.838], [9.347, 0.362, 16.677], [7.41, 3.176, 23.396], [3.911, 1.704, 22.006], [3.918, 1.646, 17.549], [3.91, 6.953, 22.009], [7.408, 4.427, 21.812], [2.158, 4.471, 23.772], [7.596, 4.737, 19.742], [9.161, 5.841, 22.296], [7.164, 9.763, 19.747], [2.34, 1.238, 15.001], [4.118, 4.652, 17.6], [1.715, 9.691, 13.003], [0.558, 3.463, 19.835], [9.16, 4.47, 23.769], [1.348, 10.374, 17.32], [0.5, 10.365, 19.355], [5.661, 9.722, 23.768], [0.186, 6.468, 18.712], [2.12, 8.427, 17.026], [3.911, 3.176, 23.396], [2.604, 9.19, 15.231], [6.377, 6.578, 12.58], [2.907, 4.721, 15.156], [6.602, 2.786, 13.524], [7.912, 0.677, 14.297], [5.044, 1.912, 15.303], [0.199, 10.233, 14.198], [7.789, 5.727, 16.372], [7.85, 6.843, 14.808], [1.73, 7.833, 12.337], [8.866, 4.404, 15.723], [3.235, 2.871, 13.776], [4.511, 6.815, 14.348], [5.174, 3.035, 19.298], [0.319, 1.781, 18.849], [5.427, 8.401, 17.565], [7.136, 4.374, 17.807], [0.543, 0.739, 15.756], [0.668, 4.734, 15.828], [4.304, 5.706, 15.875], [9.103, 2.722, 17.497], [3.418, 0.265, 12.557]]}, "structure_after_r2SCAN": {"cell_angstrom": [10.5, 10.5, 29.0], "elements": "O O O O O Si O Si O O O O Si O Si O Si O Si O O O O Si O Si Si Si O Si O O O Si O Si Si O Si Si O O Si O O Si O Si O O O O O O O Si Si O O O O Si O O O O O O Si O O Si O O O O Hf O Hf Hf Hf Hf O O O O O O O Hf O O O O O O Hf O Hf Hf O O O O O O Hf O O O O Hf O Hf O O O Hf O Hf O O O O Hf O O O O O Hf Hf Hf O O Hf Hf O O Hf O Hf Hf Hf O O O Ca O O O Ta O O O Ca O O O Ta O Ta Ca Ta Ca O", "tags": "1110100010101001100111111110100100011111110100100011001110100000010000101121112222212122212111212212111121221121212122222211221222121111121121121111111111111111111111", "positions_angstrom": [[4.071, 1.932, 10.01], [2.611, 7.74, 9.834], [4.669, 8.464, 12.488], [7.817, 4.798, 7.945], [0.016, 4.106, 12.113], [1.522, 1.25, 6.194], [5.402, 3.393, 7.688], [4.64, 0.647, 6.325], [6.056, 0.181, 12.623], [2.52, 8.545, 5.374], [4.172, 4.457, 9.772], [1.077, 5.396, 6.675], [4.291, 0.513, 9.322], [9.558, 6.74, 7.906], [8.636, 4.002, 6.788], [9.595, 1.03, 9.414], [2.292, 6.797, 11.089], [3.071, 0.876, 6.08], [10.462, 2.067, 8.547], [5.485, 4.092, 15.293], [1.448, 5.55, 10.504], [7.634, 9.335, 7.766], [5.084, 10.05, 10.372], [9.028, 4.755, 11.737], [0.596, 10.35, 11.4], [7.644, 6.981, 13.087], [4.754, 9.973, 11.955], [1.106, 8.886, 6.091], [7.876, 3.791, 12.133], [4.436, 5.568, 5.693], [0.708, 10.421, 5.631], [0.649, 3.073, 9.658], [4.964, 9.688, 5.691], [10.241, 6.297, 6.486], [1.336, 2.779, 5.588], [7.611, 10.212, 12.845], [4.761, 6.873, 12.662], [8.51, 0.322, 11.678], [3.994, 3.275, 10.886], [9.694, 10.444, 10.618], [3.679, 6.192, 11.695], [9.234, 5.071, 10.134], [2.011, 4.146, 6.221], [9.277, 8.992, 9.991], [1.316, 8.785, 7.718], [4.153, 4.334, 8.172], [2.444, 3.344, 11.502], [5.995, 3.208, 6.164], [0.04, 7.7, 5.708], [4.352, 5.691, 7.314], [8.931, 6.238, 12.464], [3.469, 9.116, 17.506], [7.597, 3.036, 6.058], [9.241, 5.176, 5.819], [2.865, 10.274, 9.168], [1.088, 4.01, 10.875], [8.194, 8.504, 8.898], [9.753, 3.099, 7.53], [7.668, 7.054, 9.411], [5.626, 4.54, 5.299], [3.855, 8.33, 7.613], [4.02, 8.399, 5.983], [4.667, 7.1, 5.247], [5.421, 1.825, 5.559], [1.115, 1.322, 7.739], [7.733, 8.607, 12.995], [2.792, 3.655, 7.574], [5.012, 0.698, 7.909], [2.661, 8.774, 8.635], [3.067, 4.83, 5.179], [4.833, 3.177, 12.227], [8.626, 5.834, 8.874], [1.792, -0.048, 19.828], [-0.192, 2.144, 15.465], [1.755, 1.576, 23.476], [5.273, 5.094, 19.836], [3.471, 0.96, 19.229], [5.299, 0.091, 19.784], [7.005, 7.974, 23.049], [1.753, 5.387, 21.954], [0.004, 7.975, 23.052], [0.005, 2.723, 23.051], [7.005, 6.5, 21.661], [8.681, 10.097, 19.707], [0.004, 9.225, 21.467], [0.476, 7.98, 18.46], [0.005, 1.252, 21.661], [5.256, 6.828, 23.475], [0.005, 3.975, 21.469], [3.493, 4.215, 19.305], [8.752, 9.268, 23.422], [3.376, 6.762, 16.819], [5.696, 6.278, 16.66], [0.655, 6.332, 16.468], [8.753, 1.576, 23.475], [8.783, 5.552, 19.799], [3.505, 7.973, 23.052], [7.003, 1.251, 21.661], [5.104, 2.594, 16.872], [5.254, 5.387, 21.953], [8.527, 6.017, 17.276], [-0.06, 4.065, 17.771], [6.953, 8.826, 17.476], [5.273, 9.247, 15.704], [1.754, 6.827, 23.477], [1.563, 5.165, 19.626], [5.253, 0.138, 21.951], [8.754, 6.826, 23.477], [8.576, 2.894, 19.479], [5.428, 7.872, 19.122], [3.502, 3.973, 21.47], [7.12, -0.279, 15.986], [7.004, 9.224, 21.465], [3.5, -0.088, 15.724], [3.502, 9.223, 21.468], [6.651, 1.234, 17.056], [1.752, 9.268, 23.425], [1.754, 0.138, 21.952], [0.005, 6.501, 21.662], [8.754, 0.139, 21.95], [5.254, 1.578, 23.476], [5.254, 4.019, 23.427], [2.224, 2.578, 19.528], [9.052, -0.138, 16.607], [7.004, 2.723, 23.052], [3.504, 1.251, 21.662], [3.506, 1.217, 17.277], [3.504, 6.5, 21.665], [7.002, 3.974, 21.468], [1.751, 4.018, 23.428], [7.225, 4.315, 19.411], [8.754, 5.388, 21.952], [6.791, 9.376, 19.426], [1.946, 0.728, 14.622], [3.747, 4.178, 17.278], [1.587, 9.552, 12.957], [0.194, 3.081, 19.471], [8.754, 4.017, 23.425], [1.101, 9.997, 16.941], [0.076, 9.98, 18.92], [5.255, 9.269, 23.424], [-0.184, 6.031, 18.339], [1.752, 7.983, 16.69], [3.504, 2.723, 23.053], [2.368, 8.737, 14.929], [6.292, 6.459, 12.357], [2.562, 4.354, 14.81], [6.634, 2.733, 13.468], [7.828, 0.495, 14.255], [4.692, 1.494, 15.102], [-0.143, 9.751, 14.006], [7.357, 5.294, 16.048], [7.539, 6.613, 14.662], [1.618, 7.717, 12.235], [8.331, 3.94, 15.271], [3.124, 2.416, 13.56], [4.394, 6.469, 14.182], [4.769, 2.584, 19.015], [-0.028, 1.403, 18.46], [5.052, 7.955, 17.303], [6.778, 3.873, 17.503], [0.107, 0.351, 15.491], [0.24, 4.36, 15.306], [3.948, 5.279, 15.593], [8.72, 2.347, 17.189], [3.366, 0.119, 12.491]]}, "run_times": ["melt and quench of 2 cells with the learned potential PET-MAD, 64 runs (166 atoms): 2,098 to 5,606 s each on 4 vCPUs (AMD EPYC, Intel Xeon).", "r²SCAN relaxation, 128 runs (166 atoms): 123 to 838 s each on 16 vCPUs (AMD EPYC, Intel Xeon).", "HSE06 single point, 4 runs (166 atoms): 647 to 908 s each on 16 vCPUs (AMD EPYC, Intel Xeon)."]}